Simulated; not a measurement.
{"formula": "Zr5Sb3Se", "space_group": "P6_3/mcm", "property": "Bader charges", "method": {"name": "r²SCAN, with Bader's analysis of the density", "program": "our DFT code", "known_error": "In our tests on over 100 crystals, our DFT code's and VASP's mean charges of an element differed by 0.01 e in the median, and by about 0.3 e at most, in perchlorates, where our DFT code's match a calculation with all the electrons."}, "notes": ["Sites are numbered by element in the order of the structure's list, and are given only where an element's atoms differ by 0.05 e or more.", "A Bader charge is not an oxidation state: in a salt it's usually smaller, and in an alloy it also counts how the atoms share the space.", "Our own script averages the atoms' charges, and gives any maximum of the density on a bond between two like atoms of a non-metal or metalloid to those atoms.", "Electrons between the atoms, as in an electride, count as an atom's unless the density has a maximum there.", "The values leave out spin–orbit coupling."], "values": {"mean_charges_e": {"Zr": 1.22, "Sb": -1.6, "Se": -1.33}, "charges_of_unlike_sites_e": {"Zr1": 1.05, "Zr2": 1.34}, "mean_basin_volumes_Å3": {"Zr": 16.4, "Sb": 30.0, "Se": 21.8}}, "structure": {"cell": {"a": 8.568, "c": 6.099}, "sites": [["Zr", "4d", "1/3", "2/3", 0], ["Zr", "6g", 0.2636, 0, 0.25], ["Sb", "6g", 0.6056, 0, 0.25], ["Se", "2b", 0, 0, 0]], "relaxed_in": "r²SCAN", "starting_structure": "a calculated one from the Materials Project"}, "ground_state": {"method": "r²SCAN", "program": "our DFT code", "energy_above_hull_meV_per_atom": 33, "magnetic_order": "none"}, "run_times": {"this_property": ["Our DFT code, r²SCAN single point with Bader charges (18 atoms, 288 k-points): 50 s on 4 vCPUs (AMD EPYC)."]}}